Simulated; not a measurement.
{"formula": "CaTa2O6", "space_group": "Pnma", "property": "elastic stiffness", "method": {"name": "r²SCAN, from the stresses under strains of about 1% with the atoms relaxed, at 0 K", "program": "dft", "known_error": "In our tests of r²SCAN on semiconductors and insulators without moments, the bulk modulus was typically 6% from the measured one (167 crystals), and the shear modulus 4%, mostly too high (57)."}, "notes": ["The constants are the independent ones, in Voigt's notation, with x along a and y in the plane of a and b.", "The first three moduli are a polycrystal's, as Hill's means of Reuss's and Voigt's bounds, and they give the sound speeds and the Debye temperature. The hydrostatic bulk modulus is a single crystal's, in the limit of zero pressure. The minimum conductivity is Cahill's estimate of what vibrations alone would carry in the same solid fully disordered, at high temperature, and isn't the crystal's.", "An elastically stable crystal can still have unstable vibrations.", "The values leave out spin–orbit coupling.", "The remaining notes are on the crystal's structure and ground state.", "In a wide-gap oxide of Ti, V, Nb, Ta, Mo or W, the gap in r²SCAN is typically 0 to 15% below the measured edge of absorption, by our tests."], "structure": {"cell": {"a": 11.093, "b": 7.505, "c": 5.363}, "sites": [["Ca", "4c", 0.0419, 0.25, 0.0416], ["Ta", "8d", 0.1411, 0.5056, 0.538], ["O", "4c", 0.1449, 0.25, 0.4479], ["O", "4c", 0.378, 0.25, 0.1631], ["O", "8d", 0.0241, 0.5406, 0.2712], ["O", "8d", 0.2122, 0.061, 0.8704]], "relaxed_in": "r²SCAN", "starting_structure": "a measured one from the Crystallography Open Database"}, "values": {"bulk_modulus_GPa": 141, "shear_modulus_GPa": 85.1, "young_modulus_GPa": 213, "poisson_ratio": 0.25, "elastically_stable": true, "elastic_constants_GPa": {"C11": 276, "C12": 44.6, "C13": 107, "C22": 373, "C23": 58.3, "C33": 216, "C44": 72.1, "C55": 90.8, "C66": 65.2}, "density_g_per_cm3": 7.41, "hydrostatic_bulk_modulus_GPa": 140, "bulk_modulus_bounds_GPa": [140, 143], "shear_modulus_bounds_GPa": [80.9, 89.3], "universal_anisotropy_index": 0.54, "bulk_over_shear_modulus": 1.66, "young_moduli_along_x_y_z_GPa": [223, 356, 170], "linear_compressibilities_along_x_y_z_per_TPa": [2.12, 1.95, 3.06], "longitudinal_sound_speed_km_per_s": 5.87, "transverse_sound_speed_km_per_s": 3.39, "mean_sound_speed_km_per_s": 3.76, "debye_temperature_K": 484, "minimum_lattice_thermal_conductivity_W_per_m_K": 1.3}, "ground_state": {"method": "r²SCAN", "program": "dft", "energy_above_hull_meV_per_atom": 0, "magnetic_order": "none"}, "run_times": {"this_property": ["r²SCAN relaxation in a fixed cell for the elastic constants, 7 runs (36 atoms, 48 k-points): from 35 s (5 steps) to 2.7 min (8 steps) on 16 vCPUs (AMD EPYC), summing to 12 min."]}}